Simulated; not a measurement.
{"formula": "ZnInGaTe2S2", "space_group": "P1", "property": "band gap", "method": {"name": "HSE06, without phonons or spin–orbit coupling, but for the values that name the coupling", "program": "dft", "known_error": "In our tests on 150 semiconductors to which it gave 1 to 4 eV, HSE06 missed the measured gap by 0.3 eV on average, and was up to about 1 eV too narrow in ionic ones."}, "notes": ["HSE06's band edges were sought on its k-mesh, at points where the ground state's bands lie at or near their edges, and where its own levels pointed to a narrower gap. So a place that symmetry doesn't fix is usually taken from those bands, and is only rough.", "The change that spin–orbit coupling makes to the gap is from HSE06 made self-consistent with it.", "In our tests on 16 gaps under 4 eV, HSE06 with the coupling was 0.2 eV narrower than measured on average, and it can be 1 eV narrower in an ionic crystal.", "Coordinates of k are in the reciprocal axes of the conventional cell."], "structure": {"cell": {"a": 5.712, "b": 5.912, "c": 6.874, "alpha": 113.44, "beta": 114.57, "gamma": 89.9}, "sites": [["Zn", "1a", 0, 0, 0], ["In", "1a", 0.5074, 0.4567, 0.0169], ["Ga", "1a", 0.7213, 0.2232, 0.5088], ["Te", "1a", 0.1101, 0.6049, 0.7201], ["Te", "1a", 0.9221, 0.8673, 0.2942], ["S", "1a", 0.3679, 0.3305, 0.2645], ["S", "1a", 0.6317, 0.0983, 0.7524]], "relaxed_in": "r²SCAN+rVV10", "starting_structure": "a calculated one from the Open Quantum Materials Database"}, "values": {"band_gap_eV": 2.11, "gap_type": "indirect", "valence_top_at": "near k = (0.04, 0.28, 0.09)", "conduction_bottom_at": "Γ", "least_direct_gap_eV": 2.15, "least_direct_gap_at": "Γ", "band_gap_with_spin_orbit_eV": 2.04, "gap_type_with_spin_orbit": "direct, or nearly so", "least_direct_gap_with_spin_orbit_eV": 2.04}, "ground_state": {"method": "r²SCAN+rVV10", "program": "dft", "energy_above_hull_meV_per_atom": 61, "band_gap_eV": 1.67, "band_gap_with_spin_orbit_eV": 1.62, "magnetic_order": "none"}, "run_times": {"this_property": ["HSE06 single point with band energies, 2 runs (7 atoms): 14 s (3×3×3 k-mesh, bands at 1 k-point) and 42 s (4×4×4 k-mesh, bands at 5 k-points) on 16 vCPUs (AMD EPYC).", "HSE06+SOC single point with band energies (7 atoms, 3×3×3 k-mesh, bands at 1 k-point): 1.7 min on 16 vCPUs (AMD EPYC).", "Together these used 42 vCPU-minutes."]}}